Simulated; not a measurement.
{"formula": "Sb2O3", "space_group": "Pccn", "property": "orbital make-up of the electronic states", "method": {"name": "r²SCAN, with Löwdin's projections of the states", "program": "our DFT code", "known_error": "In our tests on 61 crystals, our DFT code and VASP agreed within 0.05 eV on a centre and 1 point on a share nine times in ten, but another choice of orbitals often changes a share by 10 to 60% of itself, and typically moves a centre by 0.1 eV, or by 0.3 for an early metal's d and 0.7 for a metal's p."}, "notes": ["Our DFT code projects the states on free atoms' orbitals, made orthogonal by Löwdin's method, and our own script averages over energy, so counts and shares are approximate.", "A shell's centre is the mean energy of the middle 80% of its filled states, over all its element's atoms, and its marks are the means around their 10% and 90% points. Its count includes its share of the bonds, so a formally empty shell has one too.", "What a shell has below the lowest energy that is counted, as in the 2s bands of N, O and F, is left out, so its count can be short.", "Energies are from the valence-band top, and states are counted down to −12 eV, or −17 for Sb 5s. A shell may have gaps between its marks, so its centre is a mean and needn't be a level. Weight in a distant band can pull a mark far out, and the centre too.", "The shares of the highest filled and the lowest empty state are means over any states that are degenerate with them. Those within 0.3 eV can differ, since a flatter band nearby can outweigh that state.", "The rest of the states lies in shells that aren't named, such as most elements' outer s, or in no orbital, as between the atoms.", "These states are calculated without spin–orbit coupling, which would split Sb 5p.", "The remaining notes are on the crystal's structure and ground state.", "The gap in r²SCAN is typically 20 to 30% too narrow, by our tests."], "structure": {"cell": {"a": 5.029, "b": 12.519, "c": 5.438}, "sites": [["Sb", "8e", 0.0465, 0.1274, 0.1786], ["O", "4c", 0.25, 0.25, 0.0247], ["O", "8e", 0.152, 0.0592, 0.8567]], "relaxed_in": "r²SCAN", "starting_structure": "a measured one from the Crystallography Open Database"}, "values": {"filled_shells": {"Sb 5s": {"electrons_per_atom": 1.5, "centre_eV": -6.44, "lower_mark_eV": -9.7, "upper_mark_eV": -0.9}, "Sb 5p": {"electrons_per_atom": 1.6, "centre_eV": -3.76, "lower_mark_eV": -6.1, "upper_mark_eV": -1.0}, "O 2p": {"electrons_per_atom": 5.0, "centre_eV": -3.49, "lower_mark_eV": -7.3, "upper_mark_eV": -1.3}}, "shares_within_0.3_eV_of_the_valence_band_top_percent": {"O 2p": 51, "Sb 5s": 25, "Sb 5p": 21, "the rest": 3}, "shares_within_0.3_eV_of_the_conduction_band_bottom_percent": {"Sb 5p": 67, "O 2p": 10, "Sb 5s": 3, "the rest": 20}, "shares_of_the_highest_filled_state_percent": {"O 2p": 51, "Sb 5s": 27, "Sb 5p": 20, "the rest": 3}, "shares_of_the_lowest_empty_state_percent": {"Sb 5p": 68, "O 2p": 8, "Sb 5s": 3, "the rest": 21}}, "ground_state": {"method": "r²SCAN", "program": "our DFT code", "energy_above_hull_meV_per_atom": 0, "magnetic_order": "none"}, "run_times": {"this_property": ["Our DFT code, r²SCAN single point with density of states (20 atoms, 75 k-points, 550-point k-mesh for the density of states): 25 s on 16 vCPUs (AMD EPYC)."]}}